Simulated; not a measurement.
{"material": "amorphous SiO₂/largely crystalline HfO₂ with an oxide layer of 75% Tb and 25% Mg", "family": "dipole layers between amorphous silica and largely crystalline hafnia", "design": {"dopant": "Tb", "codopant": "Mg", "share": 25}, "added_cations_1e14_per_cm2": {"Mg": 1.81, "Tb": 5.44}, "method": "Learned potentials made this structure. NEP89 quenched the two films, and PET-MAD relaxed them, and then, with every mass set to 25 u, melted the middle of the stack at 5000 K, held it at 3200 K for 4.5 ps, cooled it to 1400 K in 9 ps and then to 100 K, and relaxed it. r²SCAN in our DFT code at 500 eV (PAW, Γ point, dipole correction) then relaxed it for up to 12 steps, towards 0.12 eV/Å. Atoms tagged 0 stayed where the potentials put them, and those tagged 2 moved as one body. The undoped stacks' and crystalline oxides' values were calculated beforehand in our DFT code, with the same PAW files. A threshold shift is the vacuum step of a blank, which is the same stack with a layer of HfO₂, less this stack's. The learned potential is poor for open 4f shells, so it melted Y in place of Tb, and only the DFT relaxation tells the two apart. There Tb is trivalent, with its 4f electrons held in the core, so their levels are left out of the gap.", "check_against_measurements": "This method missed its check: for six elements, differences between mean shifts were 0.32 V off, where 0.25 was allowed and predicting no change gives 0.44. That supports a large change's direction, and not its size. The other quantities are unchecked. No measured shift was compared for Tb.", "limits": "There is no silicon channel, gate metal or fixed charge, and the layer was put at the interface by hand. The potentials have no explicit long-range electrostatics. PET-MAD's energies favour large dipoles more than r²SCAN's do, so it probably exaggerates differences between layers. The slab's free faces can set its gap. The melt's height is fixed by an assumed volume for each oxide, which the added thickness mostly repeats.", "note": "This is one small glass. Its step scatters from glass to glass by 0.6 to 1.2 V, depending on the layer, so only the mean of many is a prediction. A state's shares are as our DFT code divides it among the atoms, and another division would give other shares.", "caution": "Some of these results are doubtful; see the notes after them.", "zero_of_the_shifts": "The blank only adds HfO₂ to HfO₂, which should shift nothing, yet its vacuum step lies 0.26 ± 0.05 V from that of the stack with no layer, for an unknown cause. So the zero of these shifts is unsure by about that much, and those from the blank were mostly more negative than the measured ones.", "threshold_shift_of_all_cells_V": {"mean": -0.389, "standard_error": 0.071, "cells": 128, "mean_from_the_stack_with_no_layer": -0.124}, "r2SCAN": {"vacuum_step_hafnia_less_silica_eV": -0.275, "slab_gap_eV": 3.903, "highest_filled_state_shares": {"O": 0.95, "Si": 0.0, "Hf": 0.05, "Mg": 0.0, "Tb": 0.0}, "lowest_empty_state_shares": {"O": 0.6, "Si": 0.08, "Hf": 0.11, "Mg": 0.04, "Tb": 0.17}, "threshold_shift_V": -1.725, "largest_force_left_eV_per_angstrom": 0.264, "dopants": {"Mg": {"effective_coordination_number": 3.9, "oxygen_bond_angstrom": 2.029, "share_of_its_oxygens_on_Si": 0.71, "share_of_its_oxygens_on_Hf": 0.14}, "Tb": {"effective_coordination_number": 4.93, "oxygen_bond_angstrom": 2.245, "share_of_its_oxygens_on_Si": 0.36, "share_of_its_oxygens_on_Hf": 0.64}}, "Si_O_Si_bridges": 43, "oxygens_on_one_Si": 10, "O_O_bonds": 0}, "HSE06_on_that_structure": {"vacuum_step_hafnia_less_silica_eV": -0.34, "slab_gap_eV": 4.932}, "structure_from_the_learned_potentials": {"cell_angstrom": [10.5, 10.5, 29.0], "elements": "O O O O Si O O Si O O O Si O O Si O O Si O O O O O O O O O O Si O Si O Si O O Si O Si O O O O Si O Si O O Si O O Si Si Si O O Si O O O O O Si Si O Si Si O Si Si Si O O O O O O O O O O O Hf Hf O Hf Hf O O O O O O O O O O O O O Hf O Hf O Hf O O O Hf O O O O Hf O O O O O Hf O Hf O Hf Hf Hf Hf Hf Hf Hf Hf O O O Hf Hf O O Hf O O O Hf O Hf O O Mg Tb O Tb O Mg O O O Tb Tb O Tb O O O Tb", "tags": "1011110101001111001100110100100110001000100101010101011100000001010010011121111122212121112221212222221212111222111122121121111121221222222211121111111111111111111", "positions_angstrom": [[1.322, 2.062, 9.839], [8.316, 8.392, 5.467], [5.03, 2.178, 9.352], [2.171, 0.765, 11.912], [5.004, 0.268, 14.314], [8.207, 4.278, 12.579], [6.318, 6.711, 5.288], [2.031, 2.364, 11.289], [1.421, 1.264, 5.542], [6.408, 0.162, 10.481], [6.534, 1.057, 5.967], [5.37, 5.598, 5.98], [4.314, 6.656, 12.156], [4.351, 4.811, 9.346], [8.924, 7.534, 10.932], [7.762, 1.904, 11.76], [9.181, 1.003, 5.608], [1.27, 0.757, 8.839], [7.77, 10.03, 12.894], [6.202, 3.852, 10.91], [0.269, 9.429, 5.743], [5.67, 9.144, 5.775], [9.807, 5.853, 13.628], [3.31, 7.115, 9.581], [2.613, 5.385, 7.583], [7.847, 6.804, 11.914], [7.86, 4.992, 8.145], [8.038, 2.604, 7.325], [4.763, 3.528, 10.204], [3.978, 0.631, 5.743], [2.709, 4.539, 6.199], [9.516, 6.238, 10.037], [3.074, 6.967, 11.231], [3.137, 3.019, 6.496], [5.168, 0.045, 8.041], [8.206, 8.943, 8.367], [1.335, 9.949, 9.78], [0.126, 0.5, 6.126], [1.202, 4.577, 5.607], [2.591, 0.856, 7.912], [8.872, 3.735, 16.273], [9.595, 8.329, 7.789], [6.825, 8.054, 6.05], [1.724, 6.192, 11.722], [2.78, 1.459, 6.411], [3.898, 10.37, 10.256], [8.992, 4.563, 5.805], [8.167, 5.818, 13.187], [10.44, 6.802, 5.815], [6.084, 0.737, 15.44], [10.389, 5.257, 6.288], [2.513, 9.977, 10.904], [3.793, 6.082, 8.424], [9.966, 8.241, 11.899], [8.93, 3.757, 10.128], [6.895, 0.524, 12.015], [3.939, 5.173, 5.311], [8.042, 10.459, 7.802], [7.034, 8.044, 7.679], [0.086, 0.824, 7.738], [4.993, 6.322, 7.381], [9.786, 8.22, 6.173], [7.77, 4.099, 6.795], [8.233, 8.634, 9.94], [9.235, 4.966, 9.014], [5.159, 0.577, 9.544], [6.305, 4.276, 6.137], [5.329, 0.082, 6.418], [7.735, 3.437, 11.273], [7.97, 1.132, 6.69], [10.423, 5.112, 7.922], [2.567, 8.561, 11.663], [1.971, 5.144, 17.588], [1.898, 3.62, 19.878], [5.764, 7.115, 23.657], [7.393, 1.809, 17.876], [2.986, 6.53, 15.33], [7.35, 8.516, 18.291], [4.57, 0.133, 20.057], [5.209, 9.841, 17.79], [8.527, 1.864, 21.895], [1.807, 8.86, 23.284], [4.393, 0.112, 22.184], [4.572, 3.62, 20.065], [9.64, 3.614, 22.184], [5.833, 5.285, 19.541], [5.805, 5.358, 21.701], [9.849, 3.565, 19.998], [9.802, 1.742, 18.057], [7.033, 6.136, 14.256], [8.206, 7.11, 23.71], [2.954, 0.111, 23.708], [3.278, 5.362, 21.896], [0.885, 9.214, 14.07], [0.513, 7.113, 23.656], [10.048, 8.944, 18.21], [5.764, 3.611, 23.659], [0.556, 8.86, 21.699], [2.954, 3.611, 23.712], [1.806, 5.361, 23.284], [8.205, 0.111, 23.708], [7.059, 8.86, 23.285], [2.019, 6.932, 19.674], [1.807, 1.859, 23.284], [9.965, 5.299, 18.074], [0.555, 5.362, 21.697], [9.85, 0.209, 20.108], [1.055, 8.706, 19.531], [5.076, 7.175, 19.954], [3.277, 1.863, 21.895], [8.529, 8.861, 21.895], [8.526, 5.362, 21.894], [8.887, 7.154, 18.135], [1.972, 2.072, 17.827], [4.52, 5.222, 18.013], [2.495, 8.609, 17.801], [8.205, 3.613, 23.711], [5.805, 1.853, 21.702], [6.279, 9.178, 16.361], [0.554, 1.852, 21.7], [3.339, 6.82, 17.223], [7.158, 0.127, 19.815], [7.057, 1.86, 23.286], [5.83, 9.061, 19.621], [3.246, 3.598, 18.392], [0.837, 5.358, 19.589], [0.723, 1.823, 19.527], [8.585, 3.626, 18.366], [4.392, 3.613, 22.188], [5.945, 1.843, 19.479], [2.954, 7.111, 23.709], [5.805, 8.859, 21.701], [1.841, 0.078, 19.599], [9.643, 0.112, 22.182], [7.057, 5.361, 23.286], [3.277, 8.861, 21.894], [0.514, 3.613, 23.653], [4.392, 7.113, 22.185], [5.764, 0.112, 23.657], [0.513, 0.112, 23.656], [9.366, 7.122, 16.204], [8.682, 0.039, 18.471], [7.05, 3.538, 19.712], [9.643, 7.112, 22.182], [3.491, 0.626, 14.752], [5.28, 9.124, 14.466], [1.044, 7.769, 12.806], [9.246, 9.278, 14.319], [5.235, 7.436, 16.495], [10.394, 5.303, 15.922], [7.491, 5.652, 18.468], [0.31, 4.874, 12.121], [9.912, 7.065, 19.994], [1.098, 3.094, 12.353], [5.48, 0.826, 12.844], [1.405, 0.732, 14.091], [3.235, 0.261, 17.933], [3.483, 3.093, 11.16], [4.931, 6.911, 14.255], [8.202, 9.979, 16.316], [4.581, 2.087, 18.024], [9.837, 0.903, 14.644], [8.12, 1.716, 15.692]]}, "structure_after_r2SCAN": {"cell_angstrom": [10.5, 10.5, 29.0], "elements": "O O O O Si O O Si O O O Si O O Si O O Si O O O O O O O O O O Si O Si O Si O O Si O Si O O O O Si O Si O O Si O O Si Si Si O O Si O O O O O Si Si O Si Si O Si Si Si O O O O O O O O O O O Hf Hf O Hf Hf O O O O O O O O O O O O O Hf O Hf O Hf O O O Hf O O O O Hf O O O O O Hf O Hf O Hf Hf Hf Hf Hf Hf Hf Hf O O O Hf Hf O O Hf O O O Hf O Hf O O Mg Tb O Tb O Mg O O O Tb Tb O Tb O O O Tb", "tags": "1011110101001111001100110100100110001000100101010101011100000001010010011121111122212121112221212222221212111222111122121121111121221222222211121111111111111111111", "positions_angstrom": [[1.314, 2.128, 9.751], [8.316, 8.392, 5.467], [4.956, 2.231, 9.254], [2.198, 0.918, 11.84], [4.88, 0.605, 13.886], [7.839, 4.224, 12.71], [6.318, 6.711, 5.288], [2.029, 2.469, 11.181], [1.421, 1.264, 5.542], [6.492, 0.235, 10.269], [6.534, 1.057, 5.967], [5.37, 5.598, 5.98], [4.436, 6.701, 11.802], [4.35, 4.867, 9.35], [9.014, 7.527, 10.938], [7.834, 1.915, 11.692], [9.181, 1.003, 5.608], [1.27, 0.757, 8.839], [7.602, 10.005, 12.708], [6.206, 3.835, 10.793], [0.269, 9.429, 5.743], [5.67, 9.144, 5.775], [9.722, 5.748, 13.279], [3.242, 7.21, 9.437], [2.613, 5.385, 7.583], [7.834, 6.727, 11.716], [7.86, 4.992, 8.145], [8.038, 2.604, 7.325], [4.75, 3.558, 10.152], [3.978, 0.631, 5.743], [2.709, 4.539, 6.199], [9.658, 6.231, 10.033], [3.081, 7.075, 11.087], [3.137, 3.019, 6.496], [5.168, 0.045, 8.041], [8.206, 8.943, 8.367], [1.343, 9.99, 9.821], [0.126, 0.5, 6.126], [1.202, 4.577, 5.607], [2.591, 0.856, 7.912], [8.92, 4.169, 15.65], [9.595, 8.329, 7.789], [6.825, 8.054, 6.05], [1.781, 6.325, 11.655], [2.78, 1.459, 6.411], [3.917, 10.437, 10.248], [8.992, 4.563, 5.805], [8.07, 5.834, 13.073], [10.44, 6.802, 5.815], [6.047, 1.056, 14.906], [10.389, 5.257, 6.288], [2.541, 10.076, 10.93], [3.793, 6.082, 8.424], [10.044, 8.177, 11.978], [8.926, 3.85, 10.218], [6.872, 0.586, 11.818], [3.939, 5.173, 5.311], [8.042, 10.459, 7.802], [7.034, 8.044, 7.679], [0.086, 0.824, 7.738], [4.993, 6.322, 7.381], [9.786, 8.22, 6.173], [7.77, 4.099, 6.795], [8.332, 8.636, 9.94], [9.235, 4.966, 9.014], [5.141, 0.646, 9.494], [6.305, 4.276, 6.137], [5.329, 0.082, 6.418], [7.691, 3.462, 11.291], [7.97, 1.132, 6.69], [10.423, 5.112, 7.922], [2.679, 8.656, 11.66], [1.924, 5.565, 16.861], [1.936, 4.091, 19.154], [5.834, 7.613, 22.94], [7.409, 2.323, 17.188], [2.657, 7.123, 14.658], [7.296, 8.857, 17.612], [4.627, 0.642, 19.358], [5.231, 10.306, 17.13], [8.597, 2.361, 21.177], [1.877, 9.358, 22.566], [4.463, 0.61, 21.467], [4.592, 4.105, 19.342], [9.71, 4.111, 21.466], [5.823, 5.78, 18.816], [5.875, 5.856, 20.984], [9.891, 4.058, 19.301], [9.835, 2.232, 17.385], [7.003, 6.401, 14.118], [8.276, 7.607, 22.992], [3.024, 0.609, 22.99], [3.348, 5.86, 21.178], [0.97, 9.701, 13.829], [0.583, 7.611, 22.938], [10.029, 9.434, 17.471], [5.834, 4.109, 22.941], [0.626, 9.357, 20.981], [3.025, 4.109, 22.994], [1.876, 5.859, 22.566], [8.276, 0.608, 22.99], [7.129, 9.358, 22.567], [2.046, 7.426, 18.759], [1.877, 2.357, 22.566], [9.948, 5.783, 17.438], [0.625, 5.86, 20.98], [9.95, 0.641, 19.385], [1.046, 9.276, 18.783], [5.062, 7.66, 19.273], [3.347, 2.36, 21.177], [8.599, 9.358, 21.177], [8.596, 5.86, 21.176], [8.912, 7.618, 17.446], [1.956, 2.593, 17.003], [4.445, 5.729, 17.331], [2.399, 9.188, 17.061], [8.275, 4.111, 22.994], [5.875, 2.351, 20.984], [6.284, 9.558, 15.76], [0.624, 2.35, 20.982], [3.149, 7.349, 16.641], [7.203, 0.596, 19.091], [7.127, 2.357, 22.568], [5.85, 9.538, 18.935], [3.277, 4.069, 17.665], [0.863, 5.828, 18.893], [0.772, 2.313, 18.813], [8.576, 4.112, 17.703], [4.462, 4.11, 21.47], [5.965, 2.32, 18.776], [3.025, 7.609, 22.991], [5.875, 9.357, 20.984], [1.904, 0.612, 18.831], [9.713, 0.61, 21.465], [7.128, 5.859, 22.568], [3.347, 9.359, 21.177], [0.584, 4.111, 22.936], [4.462, 7.611, 21.467], [5.835, 0.61, 22.94], [0.584, 0.609, 22.938], [9.467, 7.576, 15.51], [8.708, 0.576, 17.763], [7.048, 4.033, 19.032], [9.713, 7.61, 21.465], [3.462, 1.052, 14.487], [5.079, 9.465, 13.959], [1.334, 7.949, 13.041], [9.332, 9.514, 14.018], [5.032, 7.89, 15.992], [10.56, 5.65, 15.369], [7.486, 6.109, 17.74], [0.338, 5.064, 11.794], [9.966, 7.574, 19.279], [1.087, 3.238, 12.215], [5.396, 1.096, 12.411], [1.287, 1.268, 13.936], [3.268, 0.777, 17.093], [3.477, 3.185, 11.11], [4.924, 7.225, 13.839], [8.162, 10.447, 15.792], [4.618, 2.59, 17.299], [9.692, 1.27, 14.114], [8.002, 2.251, 14.948]]}, "notes_on_the_results": {"known_limit": "Where our DFT code holds a lanthanide's 4f shell in the core, it uses pslibrary's PAW files with an added f projector. That projector was set by agreement with VASP, so a repeat in VASP isn't wholly independent. "}, "run_times": ["melt and quench of 2 cells with the learned potential PET-MAD, 64 runs (163 atoms): 2,876 to 5,284 s each on 4 vCPUs (AMD EPYC, Intel Xeon).", "r²SCAN relaxation in our DFT code, 128 runs (163 atoms): 132 to 1,214 s each on 16 vCPUs (AMD EPYC, Intel Xeon).", "HSE06 single point in our DFT code, 4 runs (163 atoms): 536 to 1,090 s each on 16 vCPUs (AMD EPYC, Intel Xeon)."]}